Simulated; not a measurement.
{"formula": "AgCu2AlSe4", "space_group": "I-42m", "property": "optical response and colour of a metal", "method": {"name": "r²SCAN", "program": "dft", "known_error": "In our tests on 21 metals, its reflectance near 633 nm missed the measured one by 4 percentage points in the median, but by 19 to 28 in copper, TiN and AuAl₂, and in an earlier test by 38 in VN."}, "notes": ["The spectrum is that of independent particles, without local fields or spin–orbit coupling. The free electrons' damping isn't calculated, but taken as 0.1 eV. The transitions between bands are smeared by 0.1 eV, and their lifetimes, which would smooth peaks and dips, are left out.", "A reflectance is a flat surface's at normal incidence, and the colour is that of its mirror reflection in daylight. They and ε are means over polarisations. The film is free-standing and has that mean ε, and the sunlight is AM1.5G. The sphere is far smaller than the wavelength, and a value for a range is a mean over photon energy. The dip is the lowest clear local minimum from 390 to 750 nm, and its place is only rough.", "r²SCAN puts the filled d bands of Cu too high, so any transitions from them begin too low, in a true metal by some tenths of an eV.", "The lowest plasmon is taken as the first energy at which ε₁ rises through zero with an ε₂ under 2, or under 5 if that zero is sharp. The strongest peak of energy loss can lie far higher."], "values": {"unscreened_plasma_energy_of_free_electrons_eV": 2.84, "least_unscreened_plasma_energy_over_polarisations_eV": 2.72, "polarisation_of_plasmon_and_onset": "none, as they are those of the mean ε", "lowest_plasmon_eV": 1.93, "interband_onset_eV": null, "width_of_clear_window_above_plasmon_eV": 1.43, "reflectance_percent": {"450 nm": 10, "550 nm": 4, "633 nm": 13, "650 nm": 26}, "permittivity_at_633_nm": {"ε1": 0.2, "ε2": 0.76}, "dip_in_reflectance": {"wavelength_nm": 580, "reflectance_percent": 3}, "interband_ε2": {"0.5 eV": 39, "0.75 eV": 22, "1 eV": 8.8, "1.25 eV": 4.2, "1.5 eV": 1.7, "2 eV": 0.65, "3 eV": 0.29, "5 eV": 8.3}, "colour_CIELAB": {"L*": 28, "a*": 21, "b*": -16, "C*": 27}, "sunlight_absorbed_by_an_opaque_piece_percent": 54, "daylight_through_a_10_nm_film_percent": 92, "width_of_hyperbolic_range_eV": 0.0, "absorption_of_a_small_sphere_in_water_um2_per_um3": {"400 to 700 nm": 6.6, "700 to 1350 nm": 35}, "mean_interband_ε2_from_800_to_2500_nm": 13}, "structure": {"cell": {"a": 5.727, "c": 10.889}, "sites": [["Ag", "2a", 0, 0, 0], ["Cu", "4d", 0, 0.5, 0.25], ["Al", "2b", 0, 0, 0.5], ["Se", "8i", 0.2354, 0.2354, 0.3664]], "relaxed_in": "r²SCAN", "starting_structure": "a calculated one from the Alexandria database"}, "ground_state": {"method": "r²SCAN", "program": "dft", "energy_above_hull_meV_per_atom": 47, "magnetic_order": "none"}, "notes_on_the_results": {"notes": ["The free electrons' plasma energy is 2.84 eV (2.9 across c and 2.7 along c). With the transitions between bands, the lowest plasmon lies at 1.93 eV, where the mean ε₁ rises through zero and ε₂, with the free electrons' part, is 0.77. By axis, the lowest plasmons are: 1.93 eV across c and 1.94 eV along c.", "Up to 8 eV, the mean ε₂ of the transitions between bands has a local peak of 9.3 at 5.2 eV. It is already over 1 at 0.3 eV, the lowest energy that is looked at, so no onset is given. But it falls under 1 higher up. Counting only energies below 5 eV, it stays there longest from 1.74 eV, and that stretch ends at 3.36 eV. It stays under 1 from the plasmon up to 3.36 eV, which is a clear window of 1.43 eV.", "At 633 nm, depending on the polarisation, it reflects 12% across c and 14% along c, a contrast of 2 points.", "Between 0.5 and 5 eV, a small sphere of it in water absorbs with its most prominent peak at 1.60 eV, where its cross-section for each volume is 111 μm² per μm³ and ε is −3.1 + 1.4i. The sphere's plasmon needs ε₁ near −3.5 and a small ε₂.", "From 7.77 eV to 7.83 eV, ε₁ is negative for one polarisation and positive for another. But to count as hyperbolic it has to be larger in size than ε₂ in both, and no such range is 0.05 eV wide. Within that stretch it comes nearest at 7.81 eV, where ε is −0.21 + 6.8i across c and 0.24 + 8.1i along c."]}, "run_times": {"this_property": ["r²SCAN single point with independent-particle optics (8 atoms, 392 k-points, 196-point k-mesh for the optics, 114 bands, k·p interpolation between the k-points): 77 s on 4 vCPUs (AMD EPYC)."]}}